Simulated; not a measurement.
{"formula": "AgPd2O4", "space_group": "C2/m", "property": "electric field gradients and quadrupole couplings", "method": {"name": "r²SCAN", "program": "dft", "known_error": "In our tests on 74 crystals, none a known magnet or with a U, 83 quadrupole couplings lay typically 10% from the measured ones, but small ones can be far off, and in four salts with nearly degenerate d orbitals Fe's Mössbauer splittings were mostly 1.6 to 3 times too large."}, "notes": ["The gradients are for atoms at rest. Vzz is the tensor's principal value of largest size. A coupling is the size of eQVzz/h, for the isotope's tabulated quadrupole moment Q (Stone, IAEA, INDC(NDS)-0833, 2021). A site's number counts its element's sites in the structure's order.", "The gradients are those of the magnetic state, whose order, uneven filling of the orbitals or slight distortion can give a site a gradient or an asymmetry that the structure's symmetry forbids. Where it makes a site's atoms differ, the largest is given. An NQR line leaves out the hyperfine field of that order, which would split it.", "The remaining notes are on the crystal's structure and ground state.", "Without a U, r²SCAN can turn an insulating oxide or halide with moments into a metal.", "r²SCAN can give a metal moments that are too large, or that the real one lacks, and can choose the wrong order."], "caution": "Some of these results are doubtful; see the notes after them.", "structure": {"cell": {"a": 12.267, "b": 3.066, "c": 5.449, "beta": 68.51}, "sites": [["Ag", "2b", 0, 0.5, 0], ["Pd", "4i", 0.2565, 0, 0.7488], ["O", "4i", 0.1582, 0, 0.1516], ["O", "4i", 0.3356, 0, 0.3339]], "relaxed_in": "r²SCAN", "starting_structure": "a calculated one from the Alexandria database"}, "values": {"sites": {"Ag": {"Vzz_1e21_V_per_m2": -12.6, "asymmetry": 0.41}, "Pd": {"Vzz_1e21_V_per_m2": null}, "O1": {"Vzz_1e21_V_per_m2": -4.89, "asymmetry": 0.01, "Vzz_axis": "at 65° to its shortest bond (to Pd)", "isotope": "17O", "quadrupole_coupling_size_MHz": 3.03, "highest_NQR_line_MHz": 0.908}, "O2": {"Vzz_1e21_V_per_m2": -2.8, "asymmetry": 0.4, "Vzz_axis": "at 58° to its shortest bond (to Pd)", "isotope": "17O", "quadrupole_coupling_size_MHz": 1.73, "highest_NQR_line_MHz": 0.504}}}, "ground_state": {"method": "r²SCAN", "program": "dft", "energy_above_hull_meV_per_atom": 123, "magnetic_order": "antiferromagnetic"}, "notes_on_the_results": {"notes": ["In 10²¹ V/m², Vzz comes out as −2.55 (asymmetry 0.45) at Pd. That isn't given as a value, since it's what is left of large parts that cancel, on which our codes have disagreed.", "By Löwdin's projections, O1's p orbital along the axis of Vzz holds 1.70 electrons, and the two across it 1.57 each on average; O2's p orbital along the axis of Vzz holds 1.68 electrons, and the two across it 1.60 each on average. These counts move charge from anions to cations, so they compare only between sites with like neighbours, and to about 0.03 electron. In our tests an imbalance of under 0.2 electron followed the gradient poorly.", "At Ag, a coarser mesh of k-points may change the gradient by up to a quarter, or by 0.04 × 10²¹ V/m² where it is small.", "The remaining notes are on the crystal's structure and ground state.", "The crystal's relaxation moved far from the starting structure."]}, "run_times": {"this_property": ["r²SCAN single point with electric field gradients, 2 runs (14 atoms, spin-polarised): 43 s (462 k-points) and 2.0 min (1,008 k-points) on 16 vCPUs (Intel Xeon).", "r²SCAN single point (14 atoms, 486 k-points, spin-polarised): 59 s on 16 vCPUs (Intel Xeon).", "Together these used 59 vCPU-minutes."]}}